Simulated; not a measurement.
{"formula": "V2NiGe", "space_group": "P2_1/m", "property": "electric field gradients and quadrupole couplings", "method": {"name": "r²SCAN", "program": "our DFT code", "known_error": "In our tests on 74 crystals, none a known magnet or with a U, 83 quadrupole couplings lay typically 10% from the measured ones, but small ones can be far off, and in four salts with nearly degenerate d orbitals Fe's Mössbauer splittings were mostly 1.6 to 3 times too large."}, "notes": ["The gradients are for atoms at rest. Vzz is the tensor's principal value of largest size. A coupling is the size of eQVzz/h, for the isotope's tabulated quadrupole moment Q (Stone, IAEA, INDC(NDS)-0833, 2021). A site's number counts its element's sites in the structure's order.", "The gradient at Ni is less sure than the known error says. In our repeats of gradients over 0.3 × 10²¹ V/m² that passed our other checks, our DFT code's and VASP's sizes differed by over a quarter at 17 of 48 sites of Ni and 12 of 44 of Ir, against 4% of all others.", "The gradients are those of the magnetic state, whose order, uneven filling of the orbitals or slight distortion can give a site a gradient or an asymmetry that the structure's symmetry forbids. Where it makes a site's atoms differ, the largest is given. An NQR line leaves out the hyperfine field of that order, which would split it.", "The remaining notes are on the crystal's structure and ground state.", "r²SCAN can give a metal moments that are too large, or that the real one lacks, and can choose the wrong order."], "caution": "Some of these results are doubtful; see the notes after them.", "values": {"sites": {"V1": {"Vzz_1e21_V_per_m2": 2.95, "asymmetry": 0.86, "Vzz_axis": "at 31° to its shortest bond (to Ni)", "isotope": "51V", "quadrupole_coupling_size_MHz": 3.71, "highest_NQR_line_MHz": 0.732}, "V2": {"Vzz_1e21_V_per_m2": 2.9, "asymmetry": 0.9, "Vzz_axis": "towards a neighbouring Ge", "isotope": "51V", "quadrupole_coupling_size_MHz": 3.65, "highest_NQR_line_MHz": 0.713}, "Ni": {"Vzz_1e21_V_per_m2": 1.91, "asymmetry": 0.1, "isotope": "61Ni", "quadrupole_coupling_size_MHz": 7.49, "highest_NQR_line_MHz": 3.75}, "Ge": {"Vzz_1e21_V_per_m2": 6.05, "asymmetry": 0.28, "isotope": "73Ge", "quadrupole_coupling_size_MHz": 28.7, "highest_NQR_line_MHz": 4.75}}}, "structure": {"cell": {"a": 5.176, "b": 4.164, "c": 5.191, "beta": 114.54}, "sites": [["V", "2e", 0.1288, 0.25, 0.3536], ["V", "2e", 0.6353, 0.25, 0.3534], ["Ni", "2e", 0.1754, 0.25, 0.8562], ["Ge", "2e", 0.6765, 0.25, 0.8556]], "relaxed_in": "r²SCAN", "starting_structure": "a calculated one from the Alexandria database"}, "ground_state": {"method": "r²SCAN", "program": "our DFT code", "energy_above_hull_meV_per_atom": 36, "magnetic_order": "antiferromagnetic", "kind_of_order_is_decided_in_this_method": false}, "notes_on_the_results": {"notes": ["By Löwdin's projections, V1's d orbitals hold 3.98 electrons, and dxy + dx²−y² − (dxz + dyz)/2 − dz² is +0.16, with z along the axis of Vzz; V2's d orbitals hold 4.08 electrons, and dxy + dx²−y² − (dxz + dyz)/2 − dz² is +0.18, with z along the axis of Vzz. These counts move charge from anions to cations, so they compare only between sites with like neighbours, and to about 0.03 electron. A positive imbalance makes Vzz more positive, but uneven p orbitals, which aren't counted, often outweigh it.", "At Ni and Ge, a coarser mesh of k-points may change the gradient by up to a quarter, or by 0.04 × 10²¹ V/m² where it is small.", "Where the asymmetry is near 1, Vzz's sign and axis say little.", "The remaining notes are on the crystal's structure and ground state.", "The magnetic order is undecided, since the lowest states are too close to rank with confidence."]}, "run_times": {"this_property": ["Our DFT code, r²SCAN single point with electric field gradients, 2 runs (16 atoms, spin-polarised): 56 s (448 k-points) and 98 s (900 k-points) on 16 vCPUs (AMD EPYC).", "Our DFT code, r²SCAN single point (16 atoms, 432 k-points, spin-polarised): 76 s on 16 vCPUs (AMD EPYC).", "Together these used 61 vCPU-minutes."]}}